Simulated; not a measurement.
{"material": "amorphous Hf₀.₅Ti₀.₅O₁.₇₁N₀.₁₉ on Ga₂AsSb", "family": "amorphous insulators on silicon, germanium and other cubic channels", "design": {"channel": "Ga2AsSb", "host": "Ti", "guest": "Hf", "share": 0.5, "nitrogen": 0.1}, "what": "one periodic stack of amorphous Hf₀.₅Ti₀.₅O₁.₇₁N₀.₁₉ and Ga₂AsSb(001), with two interfaces", "formula": "Ga48Hf24Ti24As20N10O93Sb20", "method": "A stack is periodic, with two abrupt interfaces on Ga₂AsSb(001), and has no native oxide, interlayer, hydrogen or fixed charge. Both of the channel's faces end in Ga. The insulator has just enough extra anions to take the electrons of the faces' cut bonds. The channel is an unstrained, ordered cell of eight atoms, and not a random alloy. The insulator was melted and quenched between the faces by the learned potential PET-MAD, with every mass set to 25 u, under restraints that keep the channel whole, its back bonds free of anions, the anions apart and the film unpolarised. Then r²SCAN relaxed it for up to about eight steps at one k-point, with the channel's inner planes held, and lined up the two sides by the potentials at their atoms. The insulator's edges are medians over 6 cells of the glass alone, which PET-MAD quenched and r²SCAN relaxed. They are from PBE0 with 1/ε∞ of exact exchange, in one snapshot of PET-MAD's zero-point and 300 K vibrations. The channel's edges are HSE06's at r²SCAN's lattice, with the valence edge raised as spin–orbit coupling raises r²SCAN's. The code is our DFT code, but for the channel's lattice and spin–orbit shift and the glass's ε∞, which are VASP's.", "check_against_measurements": {"summary": "This method failed its check, against internal photoemission from one group on 12 channels and photoemission from seven groups on silicon. Between channels, a change in the insulator's conduction edge over the channel's valence edge was 0.68 eV off (root mean square), where 0.5 was allowed and predicting no change gives 0.70. A change of insulator was 0.69 eV off for electrons, against 0.64, and 0.87 for holes, against 0.92. Without silica, both were about twice as far off as predicting no change. Against internal photoemission, the conduction edges of insulators other than silica lay 0.5 eV too low on silicon, on average, and 0.5 eV too high on germanium. Barriers for holes were 0.7 eV too high on average, and Al₂O₃'s and HfO₂'s on silicon 0.9 to 2.3 eV too high. Nine of the alloy channels weren't compared, SiGe among them. The channel's gap, which the barrier for electrons subtracts, is unchecked, as are the density, the permittivity and the bonds.", "properties": {}}, "caveats": ["The potential feels no long-range field, and it sets where the ions near the interface end up, and so the interface's dipole. Melting eight pairs again in r²SCAN moved their mean barriers by up to 0.7 eV, and the standard errors leave that out.", "A stack has a gap if r²SCAN gives it over 0.3 eV at its one k-point. The others are averaged in, and the mean is unsound if they are the majority.", "By our own rule, a cell is partly crystallised if its cations' strongest Bragg peak is over half a perfect crystal's. Glassy ones have 0.15 to 0.4 of it, and some lie between.", "The hybrid's gaps of these glasses can miss those of real films by about 2 eV either way. Silica's is 9.9 eV against a measured 8.9 (Afanas'ev and Stesmans, 2000)."], "this_stack": {"electron_barrier_ev": 1.731, "hole_barrier_ev": 2.166, "r2scan_gap_at_one_k_point_ev": 1.22}, "mean_of_all_stacks": {"electron_barrier_ev": 1.324, "hole_barrier_ev": 2.575, "percent_with_a_gap": 100.0}, "partly_crystallised": false, "strongest_bragg_peak_of_the_cations": 0.284, "mean_atom_of_the_channel_faces": {"bonds_to_insulator_anions": 1.938, "bonds_to_insulator_cations": 0.188, "bonds_along_the_face": 0.0, "share_with_under_four_bonds": 0.125}, "largest_force_left_ev_angstrom": 0.05, "quench_ps": 13.8, "structure_from_learned_potential": {"lattice_angstrom": [[11.814, 0.0, 0.0], [0.0, 11.814, 0.0], [0.0, 0.0, 31.144]], "sites_fractional": [["Ga", 0.9957, 0.0015, 0.4893], ["Ga", 0.2627, 0.2612, 0.473], ["Ga", 0.0505, 0.531, 0.4727], ["Ga", 0.3016, 0.7588, 0.4793], ["Ga", 0.5283, 0.97, 0.4703], ["Ga", 0.7126, 0.2225, 0.4731], ["Ga", 0.5212, 0.4978, 0.473], ["Ga", 0.7092, 0.7414, 0.4712], ["As", 0.1348, 0.3784, 0.4279], ["Sb", 0.3875, 0.1191, 0.4302], ["As", 0.1362, 0.8815, 0.4393], ["Sb", 0.3827, 0.6171, 0.4236], ["As", 0.6247, 0.3677, 0.4247], ["Sb", 0.879, 0.1228, 0.4313], ["As", 0.6308, 0.8682, 0.4152], ["Sb", 0.8768, 0.6277, 0.4334], ["Ga", 0.0093, 0.2489, 0.3808], ["Ga", 0.2387, 0.0009, 0.3836], ["Ga", 0.0132, 0.7583, 0.3855], ["Ga", 0.2425, 0.5027, 0.3775], ["Ga", 0.5067, 0.2486, 0.3786], ["Ga", 0.7482, 0.0061, 0.3777], ["Ga", 0.506, 0.745, 0.3755], ["Ga", 0.7456, 0.5008, 0.3812], ["As", 0.125, 0.125, 0.3319], ["Sb", 0.375, 0.375, 0.3319], ["As", 0.125, 0.625, 0.3319], ["Sb", 0.375, 0.875, 0.3319], ["As", 0.625, 0.125, 0.3319], ["Sb", 0.875, 0.375, 0.3319], ["As", 0.625, 0.625, 0.3319], ["Sb", 0.875, 0.875, 0.3319], ["Ga", 0.0087, 0.0, 0.2845], ["Ga", 0.2413, 0.25, 0.2845], ["Ga", 0.0087, 0.5, 0.2845], ["Ga", 0.2413, 0.75, 0.2845], ["Ga", 0.5087, 0.0, 0.2845], ["Ga", 0.7413, 0.25, 0.2845], ["Ga", 0.5087, 0.5, 0.2845], ["Ga", 0.7413, 0.75, 0.2845], ["As", 0.125, 0.375, 0.2371], ["Sb", 0.375, 0.125, 0.2371], ["As", 0.125, 0.875, 0.2371], ["Sb", 0.375, 0.625, 0.2371], ["As", 0.625, 0.375, 0.2371], ["Sb", 0.875, 0.125, 0.2371], ["As", 0.625, 0.875, 0.2371], ["Sb", 0.875, 0.625, 0.2371], ["Ga", 0.0087, 0.25, 0.1897], ["Ga", 0.2413, 0.0, 0.1897], ["Ga", 0.0087, 0.75, 0.1897], ["Ga", 0.2413, 0.5, 0.1897], ["Ga", 0.5087, 0.25, 0.1897], ["Ga", 0.7413, 0.0, 0.1897], ["Ga", 0.5087, 0.75, 0.1897], ["Ga", 0.7413, 0.5, 0.1897], ["As", 0.125, 0.125, 0.1422], ["Sb", 0.375, 0.375, 0.1422], ["As", 0.125, 0.625, 0.1422], ["Sb", 0.375, 0.875, 0.1422], ["As", 0.625, 0.125, 0.1422], ["Sb", 0.875, 0.375, 0.1422], ["As", 0.625, 0.625, 0.1422], ["Sb", 0.875, 0.875, 0.1422], ["Ga", 0.9985, 0.0151, 0.0941], ["Ga", 0.2428, 0.2441, 0.0954], ["Ga", 0.0111, 0.5002, 0.0967], ["Ga", 0.2411, 0.7536, 0.0917], ["Ga", 0.514, 0.9966, 0.0931], ["Ga", 0.7383, 0.25, 0.093], ["Ga", 0.4937, 0.5162, 0.0952], ["Ga", 0.7415, 0.7497, 0.0946], ["As", 0.115, 0.3666, 0.0517], ["Sb", 0.3778, 0.1231, 0.0473], ["As", 0.1218, 0.8981, 0.049], ["Sb", 0.3645, 0.627, 0.039], ["As", 0.6083, 0.3816, 0.0523], ["Sb", 0.868, 0.131, 0.0389], ["As", 0.6285, 0.8677, 0.0449], ["Sb", 0.8835, 0.6253, 0.048], ["Ga", 0.0183, 0.2524, 0.9943], ["Ga", 0.222, 0.0288, 0.9972], ["Ga", 0.9997, 0.7786, 0.0062], ["Ga", 0.2478, 0.452, 0.0025], ["Ga", 0.4739, 0.2877, 0.0025], ["Ga", 0.7614, 0.9709, 0.9943], ["Ga", 0.5312, 0.7284, 0.9937], ["Ga", 0.7098, 0.5262, 0.015], ["O", 0.796, 0.1397, 0.5677], ["O", 0.4592, 0.1111, 0.7689], ["O", 0.4708, 0.5496, 0.7689], ["N", 0.4485, 0.4216, 0.5185], ["Hf", 0.3901, 0.5367, 0.5668], ["Hf", 0.3967, 0.7277, 0.8936], ["Hf", 0.2965, 0.869, 0.597], ["O", 0.5725, 0.8739, 0.7663], ["O", 0.8135, 0.578, 0.6482], ["O", 0.9832, 0.6657, 0.7927], ["O", 0.1331, 0.7212, 0.98], ["Ti", 0.5809, 0.1336, 0.9224], ["O", 0.2896, 0.378, 0.7845], ["Hf", 0.1189, 0.6031, 0.8262], ["O", 0.4801, 0.3171, 0.6745], ["O", 0.0455, 0.1078, 0.5314], ["O", 0.2072, 0.272, 0.8991], ["O", 0.7468, 0.3288, 0.5133], ["O", 0.1338, 0.0906, 0.6841], ["O", 0.3324, 0.1925, 0.7095], ["O", 0.0893, 0.2278, 0.596], ["O", 0.0107, 0.8833, 0.8849], ["Ti", 0.4318, 0.9499, 0.7645], ["O", 0.192, 0.7268, 0.5936], ["Ti", 0.6489, 0.1756, 0.5965], ["O", 0.1992, 0.9208, 0.6459], ["O", 0.1535, 0.1726, 0.9825], ["Ti", 0.4179, 0.2959, 0.5519], ["N", 0.9556, 0.6724, 0.9299], ["O", 0.9881, 0.8103, 0.636], ["O", 0.9414, 0.0516, 0.7108], ["O", 0.1465, 0.6565, 0.4932], ["O", 0.7108, 0.9615, 0.6852], ["O", 0.5877, 0.7934, 0.6704], ["O", 0.8061, 0.5399, 0.5624], ["Hf", 0.0597, 0.1924, 0.7262], ["O", 0.5296, 0.1922, 0.5607], ["O", 0.2869, 0.1721, 0.6229], ["N", 0.5092, 0.7873, 0.939], ["O", 0.0372, 0.2536, 0.8496], ["O", 0.3649, 0.6066, 0.6281], ["O", 0.5284, 0.003, 0.8865], ["Ti", 0.2827, 0.21, 0.943], ["Ti", 0.1653, 0.1785, 0.8379], ["Ti", 0.7833, 0.385, 0.5641], ["N", 0.3157, 0.6094, 0.9304], ["O", 0.3242, 0.4669, 0.6999], ["Hf", 0.0809, 0.406, 0.5841], ["O", 0.4763, 0.3122, 0.757], ["Ti", 0.8725, 0.6315, 0.6], ["Hf", 0.0397, 0.9428, 0.6714], ["O", 0.8217, 0.3639, 0.7993], ["O", 0.157, 0.8101, 0.808], ["Ti", 0.7246, 0.981, 0.5356], ["O", 0.9671, 0.0191, 0.6123], ["O", 0.4076, 0.6268, 0.8398], ["O", 0.4321, 0.8649, 0.4983], ["Ti", 0.3061, 0.4656, 0.9144], ["Hf", 0.1932, 0.607, 0.6459], ["Hf", 0.3068, 0.3211, 0.6596], ["O", 0.239, 0.9863, 0.559], ["Ti", 0.7795, 0.3159, 0.7462], ["Ti", 0.5096, 0.671, 0.6338], ["O", 0.0599, 0.4613, 0.7868], ["N", 0.9725, 0.508, 0.8641], ["O", 0.5479, 0.7793, 0.853], ["N", 0.3446, 0.351, 0.9704], ["Hf", 0.5301, 0.7493, 0.5384], ["N", 0.5477, 0.6147, 0.5818], ["O", 0.3836, 0.3785, 0.5998], ["Ti", 0.8954, 0.4996, 0.8025], ["Hf", 0.2296, 0.78, 0.7441], ["O", 0.7813, 0.9255, 0.7595], ["O", 0.3869, 0.9596, 0.8181], ["O", 0.3004, 0.8655, 0.8867], ["O", 0.0871, 0.5784, 0.7007], ["O", 0.6382, 0.6202, 0.9811], ["Ti", 0.9256, 0.8564, 0.585], ["O", 0.6746, 0.4208, 0.7221], ["O", 0.3287, 0.1845, 0.8328], ["O", 0.1771, 0.0332, 0.8574], ["O", 0.1523, 0.3204, 0.7059], ["N", 0.6698, 0.8456, 0.5161], ["O", 0.0625, 0.8258, 0.7209], ["O", 0.6396, 0.2377, 0.8873], ["Ti", 0.1115, 0.6398, 0.5504], ["Ti", 0.6029, 0.3888, 0.8798], ["Ti", 0.9085, 0.8154, 0.92], ["O", 0.5674, 0.5682, 0.6758], ["Ti", 0.1214, 0.6361, 0.9339], ["O", 0.4212, 0.1734, 0.9134], ["O", 0.8198, 0.7408, 0.7084], ["Hf", 0.5364, 0.18, 0.7125], ["O", 0.9156, 0.2798, 0.7237], ["O", 0.1637, 0.1741, 0.7778], ["O", 0.2804, 0.0418, 0.9415], ["O", 0.8898, 0.8756, 0.9763], ["Ti", 0.9524, 0.1472, 0.5772], ["O", 0.4455, 0.424, 0.8879], ["O", 0.5803, 0.2028, 0.973], ["O", 0.4793, 0.0131, 0.7004], ["O", 0.5761, 0.4194, 0.826], ["N", 0.7011, 0.1768, 0.7378], ["Hf", 0.6205, 0.8629, 0.902], ["O", 0.2574, 0.7192, 0.6865], ["O", 0.7715, 0.7706, 0.8956], ["O", 0.7106, 0.4786, 0.9047], ["O", 0.1507, 0.7034, 0.8797], ["O", 0.9211, 0.3262, 0.5808], ["Ti", 0.2074, 0.1383, 0.5714], ["O", 0.6877, 0.3244, 0.6036], ["Hf", 0.4079, 0.4646, 0.821], ["O", 0.8858, 0.9467, 0.5307], ["O", 0.7863, 0.5894, 0.8273], ["O", 0.5931, 0.6375, 0.4894], ["O", 0.2852, 0.946, 0.7328], ["Hf", 0.1784, 0.4634, 0.7412], ["O", 0.4715, 0.8152, 0.5975], ["Ti", 0.789, 0.0452, 0.7248], ["O", 0.1823, 0.428, 0.636], ["O", 0.6502, 0.076, 0.4934], ["O", 0.0295, 0.5659, 0.6073], ["Hf", 0.36, 0.0336, 0.8752], ["O", 0.22, 0.6147, 0.7734], ["O", 0.031, 0.4906, 0.5289], ["Hf", 0.5632, 0.9484, 0.6433], ["O", 0.5981, 0.1319, 0.6491], ["O", 0.1472, 0.4755, 0.9454], ["Hf", 0.73, 0.5805, 0.7038], ["Hf", 0.8266, 0.5908, 0.8878], ["O", 0.6903, 0.9979, 0.9414], ["O", 0.9725, 0.3149, 0.944], ["O", 0.225, 0.48, 0.8607], ["Hf", 0.5204, 0.7099, 0.7927], ["O", 0.9815, 0.732, 0.5549], ["O", 0.8654, 0.534, 0.7408], ["Ti", 0.1512, 0.8669, 0.8601], ["Ti", 0.3465, 0.2233, 0.7728], ["Hf", 0.9678, 0.6796, 0.7302], ["O", 0.6457, 0.9934, 0.587], ["O", 0.3887, 0.779, 0.7658], ["Hf", 0.4938, 0.4521, 0.7157], ["N", 0.2705, 0.2375, 0.5316], ["O", 0.8004, 0.7797, 0.5949], ["O", 0.3638, 0.6852, 0.5305], ["O", 0.6484, 0.6813, 0.7491], ["Ti", 0.6889, 0.8311, 0.726], ["Hf", 0.054, 0.3735, 0.8946], ["O", 0.2165, 0.5181, 0.5644], ["O", 0.3979, 0.9838, 0.6283], ["Hf", 0.3032, 0.0411, 0.6777]]}, "structure_after_r2scan": {"lattice_angstrom": [[11.814, 0.0, 0.0], [0.0, 11.814, 0.0], [0.0, 0.0, 31.144]], "sites_fractional": [["Ga", 0.9915, 0.9953, 0.49], ["Ga", 0.2664, 0.2735, 0.4748], ["Ga", 0.0467, 0.5289, 0.472], ["Ga", 0.2958, 0.7571, 0.4791], ["Ga", 0.5202, 0.9714, 0.4692], ["Ga", 0.7105, 0.2171, 0.4726], ["Ga", 0.5168, 0.493, 0.4719], ["Ga", 0.705, 0.7377, 0.4702], ["As", 0.1348, 0.3801, 0.4275], ["Sb", 0.3835, 0.1234, 0.4313], ["As", 0.134, 0.8796, 0.4398], ["Sb", 0.3803, 0.6173, 0.4236], ["As", 0.6243, 0.3643, 0.4245], ["Sb", 0.8791, 0.1194, 0.4319], ["As", 0.6271, 0.8677, 0.4153], ["Sb", 0.8742, 0.6266, 0.4337], ["Ga", 0.0086, 0.2477, 0.3812], ["Ga", 0.2379, 0.0015, 0.384], ["Ga", 0.0111, 0.7557, 0.3853], ["Ga", 0.2423, 0.5028, 0.3771], ["Ga", 0.5055, 0.2468, 0.3784], ["Ga", 0.7471, 0.0046, 0.378], ["Ga", 0.5045, 0.7436, 0.3753], ["Ga", 0.7447, 0.4998, 0.3814], ["As", 0.125, 0.125, 0.3319], ["Sb", 0.375, 0.375, 0.3319], ["As", 0.125, 0.625, 0.3319], ["Sb", 0.375, 0.875, 0.3319], ["As", 0.625, 0.125, 0.3319], ["Sb", 0.875, 0.375, 0.3319], ["As", 0.625, 0.625, 0.3319], ["Sb", 0.875, 0.875, 0.3319], ["Ga", 0.0087, 0.0, 0.2845], ["Ga", 0.2413, 0.25, 0.2845], ["Ga", 0.0087, 0.5, 0.2845], ["Ga", 0.2413, 0.75, 0.2845], ["Ga", 0.5087, 0.0, 0.2845], ["Ga", 0.7413, 0.25, 0.2845], ["Ga", 0.5087, 0.5, 0.2845], ["Ga", 0.7413, 0.75, 0.2845], ["As", 0.125, 0.375, 0.2371], ["Sb", 0.375, 0.125, 0.2371], ["As", 0.125, 0.875, 0.2371], ["Sb", 0.375, 0.625, 0.2371], ["As", 0.625, 0.375, 0.2371], ["Sb", 0.875, 0.125, 0.2371], ["As", 0.625, 0.875, 0.2371], ["Sb", 0.875, 0.625, 0.2371], ["Ga", 0.0087, 0.25, 0.1897], ["Ga", 0.2413, 0.0, 0.1897], ["Ga", 0.0087, 0.75, 0.1897], ["Ga", 0.2413, 0.5, 0.1897], ["Ga", 0.5087, 0.25, 0.1897], ["Ga", 0.7413, 0.0, 0.1897], ["Ga", 0.5087, 0.75, 0.1897], ["Ga", 0.7413, 0.5, 0.1897], ["As", 0.125, 0.125, 0.1422], ["Sb", 0.375, 0.375, 0.1422], ["As", 0.125, 0.625, 0.1422], ["Sb", 0.375, 0.875, 0.1422], ["As", 0.625, 0.125, 0.1422], ["Sb", 0.875, 0.375, 0.1422], ["As", 0.625, 0.625, 0.1422], ["Sb", 0.875, 0.875, 0.1422], ["Ga", 0.9989, 0.0144, 0.0942], ["Ga", 0.2435, 0.2424, 0.0959], ["Ga", 0.0125, 0.4987, 0.0965], ["Ga", 0.2439, 0.7493, 0.0921], ["Ga", 0.5169, 0.9943, 0.0928], ["Ga", 0.7402, 0.2467, 0.0925], ["Ga", 0.4956, 0.5139, 0.0947], ["Ga", 0.7434, 0.7462, 0.0939], ["As", 0.1169, 0.3627, 0.0525], ["Sb", 0.378, 0.1206, 0.0478], ["As", 0.1266, 0.8959, 0.0508], ["Sb", 0.3637, 0.6212, 0.0381], ["As", 0.6085, 0.3768, 0.0516], ["Sb", 0.8683, 0.1254, 0.0378], ["As", 0.6272, 0.8618, 0.044], ["Sb", 0.8868, 0.6223, 0.0468], ["Ga", 0.0216, 0.2479, 0.9953], ["Ga", 0.2239, 0.0219, 0.9977], ["Ga", 0.0035, 0.7802, 0.008], ["Ga", 0.2456, 0.4485, 0.0017], ["Ga", 0.4719, 0.2836, 0.002], ["Ga", 0.7645, 0.9595, 0.9939], ["Ga", 0.528, 0.7217, 0.9923], ["Ga", 0.7128, 0.5206, 0.0148], ["O", 0.7909, 0.1327, 0.5681], ["O", 0.452, 0.1095, 0.768], ["O", 0.4782, 0.5431, 0.765], ["N", 0.4369, 0.4131, 0.5159], ["Hf", 0.3847, 0.5324, 0.5654], ["Hf", 0.396, 0.7161, 0.8896], ["Hf", 0.2927, 0.8638, 0.5967], ["O", 0.5685, 0.8666, 0.7641], ["O", 0.8149, 0.5702, 0.648], ["O", 0.975, 0.6574, 0.7929], ["O", 0.1274, 0.7275, 0.9756], ["Ti", 0.5803, 0.1207, 0.9236], ["O", 0.2848, 0.3749, 0.7861], ["Hf", 0.1052, 0.5867, 0.8266], ["O", 0.4735, 0.3097, 0.673], ["O", 0.0412, 0.1009, 0.5323], ["O", 0.2039, 0.2605, 0.8998], ["O", 0.7356, 0.3225, 0.5141], ["O", 0.1316, 0.0833, 0.6841], ["O", 0.3286, 0.1867, 0.7086], ["O", 0.0817, 0.2177, 0.5982], ["O", 0.0066, 0.8718, 0.8836], ["Ti", 0.4295, 0.9435, 0.764], ["O", 0.1888, 0.7207, 0.5936], ["Ti", 0.643, 0.1705, 0.5958], ["O", 0.1965, 0.9129, 0.646], ["O", 0.1555, 0.1654, 0.9837], ["Ti", 0.4099, 0.2909, 0.5522], ["N", 0.9578, 0.6561, 0.9248], ["O", 0.9849, 0.8012, 0.6362], ["O", 0.9422, 0.0401, 0.7122], ["O", 0.1418, 0.6533, 0.4933], ["O", 0.711, 0.9575, 0.6837], ["O", 0.5853, 0.7899, 0.6693], ["O", 0.8017, 0.533, 0.5618], ["Hf", 0.0558, 0.1839, 0.7256], ["O", 0.5228, 0.188, 0.5602], ["O", 0.2829, 0.1657, 0.622], ["N", 0.5059, 0.7732, 0.9364], ["O", 0.0328, 0.2433, 0.85], ["O", 0.3628, 0.6009, 0.6269], ["O", 0.525, 0.993, 0.8879], ["Ti", 0.2822, 0.2024, 0.9435], ["Ti", 0.1615, 0.1691, 0.8385], ["Ti", 0.7794, 0.378, 0.5641], ["N", 0.3146, 0.5984, 0.9265], ["O", 0.3183, 0.4624, 0.6981], ["Hf", 0.078, 0.398, 0.5826], ["O", 0.4688, 0.3135, 0.7574], ["Ti", 0.8696, 0.6245, 0.5992], ["Hf", 0.0372, 0.9335, 0.6716], ["O", 0.8152, 0.3509, 0.7958], ["O", 0.1512, 0.8207, 0.805], ["Ti", 0.7203, 0.9759, 0.5348], ["O", 0.9613, 0.0102, 0.6131], ["O", 0.4166, 0.6068, 0.8377], ["O", 0.4283, 0.8626, 0.4972], ["Ti", 0.3023, 0.4537, 0.9126], ["Hf", 0.1915, 0.5993, 0.6458], ["Hf", 0.2987, 0.3131, 0.6592], ["O", 0.2336, 0.9807, 0.5593], ["Ti", 0.7747, 0.3085, 0.7422], ["Ti", 0.5068, 0.667, 0.6314], ["O", 0.0511, 0.4498, 0.7843], ["N", 0.956, 0.4916, 0.8606], ["O", 0.5464, 0.7731, 0.851], ["N", 0.3437, 0.3472, 0.9693], ["Hf", 0.5259, 0.7462, 0.5368], ["N", 0.5439, 0.6089, 0.5797], ["O", 0.3809, 0.3758, 0.5993], ["Ti", 0.8835, 0.4882, 0.8014], ["Hf", 0.226, 0.7733, 0.7447], ["O", 0.7758, 0.9233, 0.7588], ["O", 0.3899, 0.9574, 0.8179], ["O", 0.2999, 0.8557, 0.8844], ["O", 0.0832, 0.5691, 0.7], ["O", 0.6414, 0.6189, 0.9828], ["Ti", 0.9198, 0.8504, 0.5861], ["O", 0.669, 0.4128, 0.7183], ["O", 0.3239, 0.1787, 0.8325], ["O", 0.1751, 0.0258, 0.8585], ["O", 0.1494, 0.3129, 0.7061], ["N", 0.6677, 0.8402, 0.5157], ["O", 0.06, 0.8155, 0.7203], ["O", 0.6407, 0.2231, 0.8882], ["Ti", 0.1069, 0.6347, 0.5506], ["Ti", 0.5982, 0.3718, 0.881], ["Ti", 0.908, 0.7999, 0.9187], ["O", 0.5652, 0.5643, 0.6735], ["Ti", 0.1251, 0.6309, 0.9326], ["O", 0.4192, 0.1644, 0.9138], ["O", 0.8184, 0.7355, 0.7077], ["Hf", 0.5304, 0.1759, 0.7121], ["O", 0.9093, 0.267, 0.7193], ["O", 0.1604, 0.1667, 0.7776], ["O", 0.2795, 0.032, 0.9421], ["O", 0.892, 0.8632, 0.9755], ["Ti", 0.9471, 0.1399, 0.5778], ["O", 0.4377, 0.4079, 0.8828], ["O", 0.5764, 0.1948, 0.9733], ["O", 0.477, 0.0089, 0.7003], ["O", 0.5889, 0.3991, 0.826], ["N", 0.6946, 0.1704, 0.7366], ["Hf", 0.6188, 0.8524, 0.9011], ["O", 0.2545, 0.7093, 0.6871], ["O", 0.7683, 0.7573, 0.8957], ["O", 0.7011, 0.4664, 0.9058], ["O", 0.1507, 0.6946, 0.8757], ["O", 0.9185, 0.3182, 0.5778], ["Ti", 0.1994, 0.1327, 0.5714], ["O", 0.6857, 0.318, 0.6041], ["Hf", 0.4278, 0.4457, 0.8143], ["O", 0.8819, 0.9402, 0.5307], ["O", 0.7727, 0.5777, 0.8262], ["O", 0.5895, 0.6331, 0.4883], ["O", 0.2847, 0.9375, 0.7321], ["Hf", 0.1745, 0.4574, 0.7414], ["O", 0.4683, 0.8095, 0.5961], ["Ti", 0.7873, 0.0412, 0.7237], ["O", 0.1765, 0.4189, 0.6348], ["O", 0.6459, 0.0703, 0.4925], ["O", 0.0255, 0.5581, 0.6058], ["Hf", 0.3581, 0.0247, 0.8758], ["O", 0.209, 0.6095, 0.7748], ["O", 0.03, 0.4842, 0.5278], ["Hf", 0.5602, 0.9445, 0.6427], ["O", 0.594, 0.1267, 0.6486], ["O", 0.1476, 0.4749, 0.9503], ["Hf", 0.7266, 0.5743, 0.7023], ["Hf", 0.8162, 0.5785, 0.8863], ["O", 0.6885, 0.9854, 0.9418], ["O", 0.9771, 0.3102, 0.9452], ["O", 0.189, 0.4671, 0.8672], ["Hf", 0.5205, 0.7027, 0.7911], ["O", 0.9777, 0.7277, 0.5554], ["O", 0.8597, 0.5261, 0.7392], ["Ti", 0.1479, 0.8586, 0.8587], ["Ti", 0.3379, 0.2164, 0.773], ["Hf", 0.9645, 0.6702, 0.7301], ["O", 0.6386, 0.9889, 0.5858], ["O", 0.384, 0.772, 0.768], ["Hf", 0.4896, 0.4473, 0.7108], ["N", 0.2575, 0.2394, 0.5333], ["O", 0.7955, 0.7718, 0.5957], ["O", 0.3597, 0.6813, 0.5294], ["O", 0.6486, 0.6772, 0.7475], ["Ti", 0.6884, 0.8262, 0.7244], ["Hf", 0.0494, 0.3658, 0.893], ["O", 0.2129, 0.5142, 0.5648], ["O", 0.3947, 0.9769, 0.6281], ["Hf", 0.3002, 0.034, 0.6775]]}, "definitions": "The barrier for holes is the channel's valence edge less the insulator's, and that for electrons is the insulator's conduction edge less the channel's. By our own rule, the glass's valence edge passes over one filled level for every 20 anions, which in oxides usually puts it 0.2 to 0.7 eV under the highest, and with nitrogen can put it further. Its conduction edge passes over up to as many empty levels that are spread over fewer than ten atoms.", "run_times": ["r²SCAN and HSE06 on the channel's crystal in our DFT code (8 atoms): 91 s on 16 vCPUs (AMD EPYC).", "melt, quench and vibrations of the glass with PET-MAD, 6 runs (99 atoms): 1,106 to 1,254 s each on 4 vCPUs (Intel Xeon).", "r²SCAN relaxation of the glass in our DFT code, 6 runs (99 atoms): 275 to 883 s each on 16 vCPUs (AMD EPYC, Intel Xeon).", "levels of the glass in our DFT code, once with HSE06 and twice with dielectric-dependent PBE0, 6 runs (99 atoms): 352 to 771 s each on 16 vCPUs (AMD EPYC).", "melt and quench of the insulator on the channel with PET-MAD, 10 runs (239 atoms): 547 to 1,084 s each on 16 vCPUs (AMD EPYC, Intel Xeon).", "r²SCAN relaxation of the stack in our DFT code, 10 runs (239 atoms): 339 to 561 s each on 16 vCPUs (AMD EPYC, Intel Xeon)."]}